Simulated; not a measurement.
{"formula": "Zr4MnPd3", "space_group": "P4/mmm", "property": "relaxed structure and formation energy", "method": {"name": "r²SCAN", "program": "dft", "known_error": "On magnetic metals in our tests, it missed measured formation enthalpies by 0.08 eV per atom and volumes by 2% on average. Its competing phases and elements may have used any of our builds. Put on one zero, their energies agreed within 0.13 meV per atom in nine of ten, but about one magnetic run in fifty ended in another state."}, "notes": ["A learned potential took the relaxation's first steps, and DFT finished it. No distortion of lower symmetry was looked for, except any that an order of spins or orbitals brings, so the crystal may be unstable against one.", "The hull is built from a list of measured and predicted phases of these elements, in the same method. Most of those were relaxed by a learned potential and then loosely by DFT, which in a few left the potential's cell as it was.", "In our tests the cohesive energies of 22 transition metals missed by 0.4 eV per atom on average, and a compound carries its elements' errors in proportion.", "The states at the Fermi level are averaged over about 0.1 eV.", "A label such as Zr1 counts that element's sites, in the structure's order.", "The formation energy is relative to ω-Zr (lower in r²SCAN than its usual form), antiferromagnetic δ-Mn (lower in r²SCAN than its usual form) and fcc Pd (ferromagnetic in r²SCAN, unlike the real metal; the moments lower that metal by about 10 meV per Pd atom).", "Our list of phases has no other structure of this formula, so none was compared.", "r²SCAN can give a metal moments that are too large, or that the real one lacks, and can choose the wrong order."], "structure": {"cell": {"a": 3.232, "c": 14.21}, "sites": [["Zr", "2g", 0, 0, 0.1244], ["Zr", "2g", 0, 0, 0.375], ["Mn", "1c", 0.5, 0.5, 0], ["Pd", "1d", 0.5, 0.5, 0.5], ["Pd", "2h", 0.5, 0.5, 0.2486]], "relaxed_in": "r²SCAN", "before_relaxation": {"source": "a guess, made by putting other elements into a known structure and scaling its cell", "space_group": "P4/mmm", "cell": {"a": 3.114, "c": 14.744}, "sites": [["Zr", "2g", 0, 0, 0.104], ["Zr", "2g", 0, 0, 0.3675], ["Mn", "1c", 0.5, 0.5, 0], ["Pd", "1d", 0.5, 0.5, 0.5], ["Pd", "2h", 0.5, 0.5, 0.2333]]}}, "values": {"formation_energy_eV_per_atom": -0.464, "energy_above_hull_meV_per_atom": 85, "cohesive_energy_eV_per_atom": 5.25, "band_gap_eV": 0.0, "states_at_fermi_level_per_eV_per_atom": 0.82, "unenhanced_sommerfeld_coefficient_mJ_per_K2_per_mol_of_atoms": 1.93, "density_g_per_cm3": 8.27, "volume_Å3_per_atom": 18.55, "magnetic_order": "antiferromagnetic", "kind_of_order_is_decided_in_this_method": true, "net_moment_μB_per_formula_unit": 0.0, "dimensions_of_bonding": 3, "is_polar": false, "nearest_neighbours_Å": {"Zr–Mn": 2.89, "Zr–Pd": 2.89}, "neighbours": {"Zr1": "4 Pd at 2.89 Å, 4 Mn at 2.89 Å and 6 Zr (4 at 3.23, 1 at 3.54 and 1 at 3.56 Å)", "Zr2": "8 Pd (4 at 2.89 and 4 at 2.91 Å) and 6 Zr (4 at 3.23, 1 at 3.55 and 1 at 3.56 Å)", "Mn": "8 Zr at 2.89 Å and 4 Mn at 3.23 Å", "Pd1": "8 Zr at 2.89 Å and 4 Pd at 3.23 Å", "Pd2": "8 Zr (4 at 2.89 and 4 at 2.91 Å) and 4 Pd at 3.23 Å"}, "shortest_distances_of_other_pairs_Å": {"Mn–Pd": 3.53}, "lowest_mixture_of_other_formulas": [{"formula": "ZrPd", "space_group": "Cmcm", "share_of_atoms": 0.625, "formation_energy_eV_per_atom": -0.68, "structure_is_from": "the Materials Project"}, {"formula": "ZrMn2", "space_group": "P6_3/mmc", "share_of_atoms": 0.188, "formation_energy_eV_per_atom": -0.171, "structure_is_from": "the Materials Project"}, {"formula": "Zr2Pd", "space_group": "I4/mmm", "share_of_atoms": 0.188, "formation_energy_eV_per_atom": -0.49, "structure_is_from": "the Materials Project"}], "energy_above_that_mixture_meV_per_atom": 85}, "run_times": {"relaxation_and_ground_state": ["The learned potential PET-OMat, first guess at the structure, which DFT may not use (8 atoms): 8 s on 4 vCPUs (AMD EPYC).", "r²SCAN single point, 12 runs: from 8 s (8 atoms, 288 k-points, light settings) to 52 s (16 atoms, 128 k-points, spin-polarised, light settings) on 4 vCPUs (AMD EPYC), summing to 5.9 min.", "r²SCAN single point, 7 runs (spin-polarised): from 19 s (16 atoms, 144 k-points, light settings) to 55 s (32 atoms, 72 k-points, light settings) on 16 vCPUs (AMD EPYC), summing to 4.0 min.", "r²SCAN relaxation, 8 runs: from 8 s (8 atoms, 676 k-points, 5 steps) to 2.1 min (16 atoms, 140 k-points, spin-polarised, 13 steps) on 16 vCPUs (AMD EPYC), summing to 4.9 min.", "r²SCAN single point, 3 runs (8 atoms, spin-polarised, light settings): from 34 s (256 k-points) to 44 s (288 k-points) on 4 vCPUs (AMD EPYC), summing to 1.9 min.", "r²SCAN single point with band energies (16 atoms, 338 k-points, bands at 102 k-points, spin-polarised): 58 s on 16 vCPUs (AMD EPYC).", "Together these used 3.2 vCPU-hours."]}}